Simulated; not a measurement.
{"formula": "BiFe2SnO6", "space_group": "P1", "property": "relaxed structure and formation energy", "method": {"name": "r²SCAN+U (U = 2.5 eV on Fe)", "program": "dft", "known_error": "On oxides and halides with a U in our tests, it missed measured formation enthalpies by 0.03 eV per atom and volumes by 1% on average. Its competing phases and elements may have used any of our builds. Put on one zero, their energies agreed within 0.13 meV per atom in nine of ten, but about one magnetic run in fifty ended in another state."}, "notes": ["A learned potential took the relaxation's first steps, and DFT finished it. No distortion of lower symmetry was looked for, except any that an order of spins or orbitals brings, so the crystal may be unstable against one.", "The values with spin–orbit coupling rest on a further run, with no atom moved and the spins started along c. All the others leave it out. In our tests on four compounds of Pb, formation energies lay 0.12 eV per atom below measured enthalpies on average without the coupling, and 0.03 below with it.", "The hull is built from a list of measured and predicted phases of these elements, in the same method. Most of those were relaxed by a learned potential and then loosely by DFT, which in a few left the potential's cell as it was.", "The energies of the metals with a U, and of O₂, F₂ and Cl₂, each have a shift that is fitted to measured formation enthalpies.", "A label such as Fe1 counts that element's sites, in the structure's order.", "Our list of phases has no other structure of this formula, so none was compared.", "In our tests on oxides, the gap in r²SCAN with a U missed measured ones by 0.5 eV on average, and was about as often too wide as too narrow.", "r²SCAN+U can choose the wrong magnetic order, or give one to a crystal that really has none."], "caution": "Some of these results are doubtful; see the notes after them.", "values": {"formation_energy_eV_per_atom": -1.597, "energy_above_hull_meV_per_atom": 85, "band_gap_eV": 1.14, "gap_is_direct": false, "least_direct_gap_eV": 1.82, "density_g_per_cm3": 7.23, "volume_Å3_per_atom": 12.29, "magnetic_order": "ferrimagnetic", "kind_of_order_is_decided_in_this_method": true, "net_moment_μB_per_formula_unit": 1.0, "formation_energy_with_spin_orbit_eV_per_atom": -1.543, "band_gap_with_spin_orbit_eV": 1.1, "dimensions_of_bonding": 3, "is_polar": true, "nearest_neighbours_Å": {"Fe–O": 1.95, "Sn–O": 2.06, "Bi–O": 2.3}, "neighbours": {"Bi": "6 O at 2.30 to 2.48 Å [BiO₆ octahedron, angles 72 to 110°]", "Fe1": "6 O at 2.03 to 2.28 Å [FeO₆ octahedron, uneven bonds, angles 74 to 103°]", "Fe2": "6 O at 1.95 to 2.18 Å [FeO₆ octahedron, uneven bonds, angles 80 to 101°]", "Sn": "6 O at 2.06 to 2.13 Å [SnO₆ octahedron, angles 78 to 104°]", "O1, O3, O5 and O6": "1 Sn at 2.06 to 2.13 Å, 2 Fe at 1.97 to 2.19 Å and 1 Bi at 2.36 to 2.48 Å", "O2 and O4": "2 Fe (1 at 1.95 and 1 at 2.26 to 2.28 Å), 1 Sn at 2.10 to 2.12 Å and 1 Bi at 2.30 to 2.33 Å"}, "shortest_distances_of_other_pairs_Å": {"Fe–Sn": 3.04, "Bi–Fe": 3.14, "Bi–Sn": 3.81, "Fe–Fe": 3.83}, "lowest_mixture_of_other_formulas": [{"formula": "Fe2O3", "space_group": "R-3c", "share_of_atoms": 0.5, "formation_energy_eV_per_atom": -1.703, "structure_is_from": "the Materials Project"}, {"formula": "Bi2Sn2O7", "space_group": "Cc", "share_of_atoms": 0.367, "formation_energy_eV_per_atom": -1.728, "structure_is_from": "OQMD"}, {"formula": "SnO2", "space_group": "P4_2/mnm", "share_of_atoms": 0.1, "formation_energy_eV_per_atom": -1.968, "structure_is_from": "the Materials Project"}, {"formula": "Bi", "share_of_atoms": 0.033}], "energy_above_that_mixture_meV_per_atom": 85}, "structure": {"cell": {"a": 5.4, "b": 5.399, "c": 5.748, "alpha": 91.05, "beta": 117.03, "gamma": 119.78}, "sites": [["Bi", "1a", 0, 0, 0], ["Fe", "1a", 0.5465, 0.2703, 0.8335], ["Fe", "1a", 0.564, 0.7837, 0.3548], ["Sn", "1a", 0.9659, 0.4855, 0.4596], ["O", "1a", 0.0511, 0.1856, 0.6374], ["O", "1a", 0.0881, 0.4507, 0.1671], ["O", "1a", 0.4418, 0.8814, 0.6422], ["O", "1a", 0.5147, 0.0705, 0.1699], ["O", "1a", 0.7046, 0.6319, 0.158], ["O", "1a", 0.7516, 0.5787, 0.6364]], "relaxed_in": "r²SCAN+U (U = 2.5 eV on Fe)", "before_relaxation": {"source": "a calculated one from the Alexandria database", "space_group": "P1", "cell": {"a": 5.458, "b": 5.458, "c": 5.845, "alpha": 90.78, "beta": 117.07, "gamma": 119.78}, "sites": [["Bi", "1a", 0, 0, 0], ["Fe", "1a", 0.5479, 0.2715, 0.8317], ["Fe", "1a", 0.5703, 0.7859, 0.3614], ["Sn", "1a", 0.9681, 0.4852, 0.4593], ["O", "1a", 0.0537, 0.1843, 0.6378], ["O", "1a", 0.0947, 0.4478, 0.1715], ["O", "1a", 0.4461, 0.8794, 0.6424], ["O", "1a", 0.5148, 0.0714, 0.1732], ["O", "1a", 0.7149, 0.6409, 0.1635], ["O", "1a", 0.7556, 0.5789, 0.6378]]}}, "notes_on_the_results": {"notes": ["Through its 6 O, Bi shares a face with 1 Fe, edges with 3 Fe, and corners with 3 Fe and 6 Sn. Through its 6 O, Fe1 shares a face with 1 Sn, edges with 3 Bi, and corners with 6 Fe (Fe–O–Fe 130 to 147°) and 3 Sn. Through its 6 O, Fe2 shares a face with 1 Bi, edges with 3 Sn, and corners with 3 Bi and 6 Fe (Fe–O–Fe 130 to 147°). Through its 6 O, Sn shares a face with 1 Fe, edges with 3 Fe, and corners with 6 Bi and 3 Fe.", "The formation energy is relative to rhombohedral Bi, Fe's fitted energy, grey Sn and O₂'s fitted energy.", "Occupations of the d shells' natural orbitals, out of 1 for each spin, with U = 2.5 eV on Fe: Fe1, majority 1.00 × 2, 0.99 × 3 and minority 0.98, 0.13, 0.08, 0.04 × 2; Fe2, majority 1.00 × 3, 0.99 × 2 and minority 0.26, 0.25, 0.10 × 2, 0.09.", "The electrons with a U may settle in several states, and this is the lowest that a search found in this cell.", "The band gap runs from the top of the valence bands at the zone-boundary point k = (0, 0, 0.5) in the majority spin to the bottom of the conduction bands at the zone-boundary point k = (0, 0, 0.5) in the other. The least direct gap within one spin lies at the zone-boundary point k = (0, 0, 0.5). Here k is in the reciprocal axes of the conventional cell."]}, "run_times": {"relaxation_and_ground_state": ["The learned potential PET-OMat, first guess at the structure, which DFT may not use (10 atoms): 9 s on 4 vCPUs (Intel Xeon).", "r²SCAN+U single point, 11 runs (10 atoms): from 18 s (100 k-points, light settings) to 56 s (100 k-points, spin-polarised) on 4 vCPUs (AMD EPYC), summing to 6.3 min.", "r²SCAN+U single point, 14 runs (20 atoms, 40 k-points, spin-polarised, light settings): 12 to 16 s each on 16 vCPUs (AMD EPYC), summing to 3.3 min.", "r²SCAN+U search for the lowest filling of the orbitals, 2 runs (10 atoms, 3×3×3 k-mesh, spin-polarised, light settings): 28 to 77 s each on 4 vCPUs (AMD EPYC).", "r²SCAN+U relaxation, 4 runs (10 atoms, spin-polarised): from 42 s to 50 s (both of those: 7×7×7 k-mesh, 2 steps) on 16 vCPUs (AMD EPYC), summing to 3.1 min.", "r²SCAN+U single point with band energies, 3 runs (10 atoms, 7×7×7 k-mesh, spin-polarised): from 23 s (bands at 15 k-points) to 38 s (bands at 259 k-points) on 16 vCPUs (AMD EPYC), summing to 85 s.", "r²SCAN+U single point with band energies (10 atoms, 48 k-points, bands at 16 k-points, spin-polarised): 23 s on 4 vCPUs (AMD EPYC).", "r²SCAN+U+SOC single point with band energies (10 atoms, 48 k-points, bands at 16 k-points): 54 s on 16 vCPUs (AMD EPYC).", "Together these used 2.9 vCPU-hours."]}}